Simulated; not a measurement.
{"formula": "SrRuO3", "space_group": "Pnma", "property": "band gap", "method": {"name": "HSE06, without phonons or spin–orbit coupling", "program": "dft", "known_error": "In our one test on a magnet of a 4d or 5d metal HSE06's gap was about 2 eV wider than the measured one, and in 44 magnetic insulators of 3d metals it missed by 0.7 eV on average."}, "notes": ["The least direct gap is taken within one spin.", "HSE06's band edges were sought on its k-mesh, at points where the ground state's bands lie at or near their edges, and where its own levels pointed to a narrower gap. So a place that symmetry doesn't fix is usually taken from those bands, and is only rough.", "Coordinates of k are in the reciprocal axes of the conventional cell.", "The remaining notes are on the crystal's structure and ground state.", "Without a U, r²SCAN can turn an insulating oxide or halide with moments into a metal.", "r²SCAN can give a metal moments that are too large, or that the real one lacks, and can choose the wrong order."], "caution": "Some of these results are doubtful; see the notes after them.", "structure": {"cell": {"a": 5.543, "b": 7.848, "c": 5.579}, "sites": [["Sr", "4c", 0.0227, 0.25, 0.4968], ["Ru", "4a", 0, 0, 0], ["O", "4c", 0.4957, 0.25, 0.556], ["O", "8d", 0.2206, 0.5291, 0.7208]], "relaxed_in": "r²SCAN", "starting_structure": "a calculated one from the Materials Project"}, "values": {"band_gap_eV": 0.7, "gap_type": "indirect", "valence_top_at": "zone-boundary point k = (0.5, 0, 0.5)", "conduction_bottom_at": "near k = (0, 0.5, 0.07)", "least_direct_gap_eV": 0.83, "least_direct_gap_at": "near k = (0.41, 0.5, 0.45)"}, "measured": ["Measured: band gap 0 eV (a metal, no gap)."], "ground_state": {"method": "r²SCAN", "program": "dft", "energy_above_hull_meV_per_atom": 0, "band_gap_eV": 0.0, "magnetic_order": "ferromagnetic"}, "notes_on_the_results": {"notes": ["Both edges belong to the minority spin.", "HSE06's state is the lower of two that were found with the d or f orbitals filled differently, by 12 meV per atom.", "HSE06 can hold up moments and open a false gap in a compound of a 4d or 5d metal that is really a metal, as many ruthenates and molybdates are.", "The structure was relaxed as a metal's, since r²SCAN leaves it no gap.", "The remaining notes are on the crystal's structure and ground state.", "The ground state leaves out spin–orbit coupling, which is strong on Ru, and can change or remove the moments, and with them the order and any gap."]}, "run_times": {"this_property": ["HSE06 single point with band energies, 6 runs (20 atoms, 64 k-points, spin-polarised): from 5.7 min (bands at 10 k-points) to 20 min (bands at 8 k-points) on 16 vCPUs, summing to 75 min.", "PBEsol+U single point, 5 runs (20 atoms, 18 k-points, spin-polarised): 10 to 49 s each on 4 vCPUs, summing to 93 s.", "PBEsol+U search for the lowest filling of the orbitals (20 atoms, 18 k-points, spin-polarised, light settings): 5.5 min on 4 vCPUs (AMD EPYC).", "Together these used 21 vCPU-hours."]}}